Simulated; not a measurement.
{"formula": "Mg3PtGa3Si2", "space_group": "P-62m", "property": "electric field gradients and quadrupole couplings", "method": {"name": "r²SCAN", "program": "dft", "known_error": "These runs use's own PAW data, which differ from the ground state's."}, "notes": ["The gradients are for atoms at rest. Vzz is the tensor's principal value of largest size. A coupling is the size of eQVzz/h, for the isotope's tabulated quadrupole moment Q (Stone, IAEA, INDC(NDS)-0833, 2021).", "Spin–orbit coupling is left out, which can move the gradients at and beside Pt. In our tests it moved some heavy elements' by next to nothing, and Bi's in Bi₂Se₃ by over half.", "We haven't compared a gradient at Pt with measurement, so the known error doesn't cover it."], "caution": "Some of these results are doubtful; see the notes after them.", "values": {"sites": {"Mg": {"Vzz_1e21_V_per_m2": -0.77, "asymmetry": 0.2, "isotope": "25Mg", "quadrupole_coupling_size_MHz": 3.72, "highest_NQR_line_MHz": 1.11}, "Pt": {"Vzz_1e21_V_per_m2": 12.5, "asymmetry": 0.0, "Vzz_axis": "along c"}, "Ga": {"Vzz_1e21_V_per_m2": -2.83, "asymmetry": 0.86, "isotope": "69Ga", "quadrupole_coupling_size_MHz": 11.7, "highest_NQR_line_MHz": 6.55}, "Si": {"Vzz_1e21_V_per_m2": -1.86, "asymmetry": 0.0}}}, "structure": {"cell": {"a": 6.686, "c": 3.972}, "sites": [["Mg", "3f", 0.403, 0, 0], ["Pt", "1a", 0, 0, 0], ["Ga", "3g", 0.7461, 0, 0.5], ["Si", "2d", "1/3", "2/3", 0.5]], "relaxed_in": "r²SCAN", "starting_structure": "a calculated one from the Alexandria database"}, "ground_state": {"method": "r²SCAN", "program": "dft", "energy_above_hull_meV_per_atom": 23, "magnetic_order": "none"}, "notes_on_the_results": {"notes": ["At Pt, a coarser mesh of k-points changes the gradient by 7%.", "By Löwdin's projections in the DFT code, Pt's d orbitals hold 9.09 electrons, and dxy + dx²−y² − (dxz + dyz)/2 − dz² is +0.13, with z along the axis of Vzz. These counts move charge from anions to cations, so they compare only between sites with like neighbours, and to about 0.03 electron. A positive imbalance makes Vzz more positive, but uneven p orbitals, which aren't counted, often outweigh it.", "The gradient at Pt is what is left of large parts that cancel.", "At Mg, Ga and Si, a coarser mesh of k-points may change the gradient by up to a quarter, or by 0.04 × 10²¹ V/m² where it is small.", "Where the asymmetry is near 1, Vzz's sign and axis say little."]}, "run_times": {"this_property": ["r²SCAN single point with electric field gradients (9 atoms, 3,024 k-points): 46 s on 4 vCPUs (Intel Xeon).", "r²SCAN single point with electric field gradients on a coarser k-mesh as a check (9 atoms, 1,600 k-points): 75 s on 4 vCPUs (Intel Xeon).", "r²SCAN single point (9 atoms, 832 k-points): 20 s on 4 vCPUs (AMD EPYC).", "Together these used 9.4 vCPU-minutes."]}}